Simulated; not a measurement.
{"formula": "Cs3Bi2Br9", "space_group": "P-3m1", "property": "Bader charges", "method": {"name": "r²SCAN+rVV10, with Bader's analysis of the density", "program": "our DFT code", "known_error": "In our tests on over 100 crystals, our DFT code's and VASP's mean charges of an element differed by 0.01 e in the median, and by about 0.3 e at most, in perchlorates, where our DFT code's match a calculation with all the electrons."}, "notes": ["Sites are numbered by element in the order of the structure's list, and are given only where an element's atoms differ by 0.05 e or more.", "A Bader charge is not an oxidation state: in a salt it's usually smaller, and in an alloy it also counts how the atoms share the space.", "Our own script averages the atoms' charges, and gives any maximum of the density on a bond between two like atoms of a non-metal or metalloid to those atoms.", "The values leave out spin–orbit coupling.", "The remaining notes are on the crystal's structure and ground state.", "Without spin–orbit coupling, the gap in r²SCAN+rVV10 of a compound of Pb, Bi or Po can be far wider than the real one, as it is in PbTe and Bi₂Te₃.", "With spin–orbit coupling a gap in r²SCAN+rVV10 is usually too narrow, so it needn't be nearer the real one than the gap without."], "values": {"mean_charges_e": {"Cs": 0.87, "Bi": 1.48, "Br": -0.62}, "charges_of_unlike_sites_e": {"Br1": -0.67, "Br2": -0.59}, "mean_basin_volumes_Å3": {"Cs": 40.9, "Bi": 21.5, "Br": 40.3}}, "structure": {"cell": {"a": 7.896, "c": 9.795}, "sites": [["Cs", "1a", 0, 0, 0], ["Cs", "2d", "1/3", "2/3", 0.3359], ["Bi", "2d", "1/3", "2/3", 0.8067], ["Br", "3e", 0.5, 0, 0], ["Br", "6i", 0.1638, 0.8362, 0.6591]], "relaxed_in": "r²SCAN+rVV10", "starting_structure": "a calculated one from the Materials Project"}, "ground_state": {"method": "r²SCAN+rVV10", "program": "our DFT code", "energy_above_hull_meV_per_atom": 0, "magnetic_order": "none"}, "notes_on_the_results": {"notes": ["The remaining notes are on the crystal's structure and ground state.", "The crystal's relaxation began in space group C2/c with 28 atoms in the primitive cell, and ended within 0.03 Å of the higher symmetry of space group P-3m1."]}, "run_times": {"this_property": ["Our DFT code, r²SCAN+rVV10 single point with Bader charges (14 atoms, 100 k-points): 49 s on 4 vCPUs (AMD EPYC)."]}}